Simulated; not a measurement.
{"material": "amorphous SiO₂/largely crystalline HfO₂ with an oxide layer of 75% Ce and 25% Al", "family": "dipole layers between amorphous silica and largely crystalline hafnia", "design": {"dopant": "Al", "codopant": "Ce", "share": 75}, "added_cations_1e14_per_cm2": {"Al": 1.81, "Ce": 5.44}, "method": "Learned potentials made this structure. NEP89 quenched the two films, and PET-MAD relaxed them, and then, with every mass set to 25 u, melted the middle of the stack at 5000 K, held it at 3200 K for 4.5 ps, cooled it to 1400 K in 9 ps and then to 100 K, and relaxed it. r²SCAN at 500 eV (PAW, Γ point, dipole correction) then relaxed it for up to 12 steps, towards 0.12 eV/Å. Atoms tagged 0 stayed where the potentials put them, and those tagged 2 moved as one body. The undoped stacks' and crystalline oxides' values were calculated beforehand in the DFT code, with the same PAW files. A threshold shift is the vacuum step of a blank, which is the same stack with a layer of HfO₂, less this stack's.", "check_against_measurements": "This method missed its check: for six elements, differences between mean shifts were 0.32 V off, where 0.25 was allowed and predicting no change gives 0.44. That supports a large change's direction, and not its size. The other quantities are unchecked. Measured with Al alone, in other stacks: +40 mV for each 10¹⁴/cm² (Suarez-Segovia et al., IEEE Electron Device Letters), and +0.12 V for 0.56 nm of its oxide (Zheng et al., IEEE Transactions on Electron Devices, 2022). No measured shift was compared for Ce.", "limits": "There is no silicon channel, gate metal or fixed charge, and the layer was put at the interface by hand. The potentials have no explicit long-range electrostatics. PET-MAD's energies favour large dipoles more than r²SCAN's do, so it probably exaggerates differences between layers. The slab's free faces can set its gap. The melt's height is fixed by an assumed volume for each oxide, which the added thickness mostly repeats.", "note": "This is one small glass. Its step scatters from glass to glass by 0.6 to 1.2 V, depending on the layer, so only the mean of many is a prediction. A state's shares are as the DFT code divides it among the atoms, and another division would give other shares.", "zero_of_the_shifts": "The blank only adds HfO₂ to HfO₂, which should shift nothing, yet its vacuum step lies 0.26 ± 0.05 V from that of the stack with no layer, for an unknown cause. So the zero of these shifts is unsure by about that much, and those from the blank were mostly more negative than the measured ones.", "threshold_shift_of_all_cells_V": {"mean": -0.369, "standard_error": 0.062, "cells": 121, "mean_from_the_stack_with_no_layer": -0.102}, "r2SCAN": {"vacuum_step_hafnia_less_silica_eV": -1.339, "slab_gap_eV": 1.412, "highest_filled_state_shares": {"O": 0.93, "Si": 0.0, "Hf": 0.05, "Ce": 0.02, "Al": 0.0}, "lowest_empty_state_shares": {"O": 0.05, "Si": 0.0, "Hf": 0.0, "Ce": 0.95, "Al": 0.0}, "threshold_shift_V": 0.193, "largest_force_left_eV_per_angstrom": 0.112, "dopants": {"Al": {"effective_coordination_number": 4.38, "oxygen_bond_angstrom": 1.786, "share_of_its_oxygens_on_Si": 0.5, "share_of_its_oxygens_on_Hf": 0.38}, "Ce": {"effective_coordination_number": 4.63, "oxygen_bond_angstrom": 2.202, "share_of_its_oxygens_on_Si": 0.27, "share_of_its_oxygens_on_Hf": 0.65}}, "Si_O_Si_bridges": 43, "oxygens_on_one_Si": 10, "O_O_bonds": 0}, "structure_from_the_learned_potentials": {"cell_angstrom": [10.5, 10.5, 29.0], "elements": "O O O O O O O O O Si O O Si Si O Si Si Si O O O O O O O Si O O O O O Si O O O O O O O O O O Si Si Si O Si O O O Si O O O Si Si O O Si Si Si O Si O Si Si O O Si O Si Si O Hf O O Hf Hf Hf O O Hf Hf O O O O Hf O O O O Hf Hf Hf Hf Hf O O O O Hf Hf O O O Hf O Hf O O O Hf Hf O O Hf O O Hf O Hf O O O Hf Hf O O O O O O Hf O O O O O O O O O O Ce O O O O O Ce O O Ce O O Al O O O O Al Ce Ce Ce O O", "tags": "01101110110101000101001000100111001000011100110111111101000100000100111121112212122111121122111111222112222212221121222222121221111122122212111111111111111111111111111", "positions_angstrom": [[2.528, 2.356, 7.621], [2.809, 8.061, 10.535], [9.448, 0.892, 10.541], [9.384, 2.866, 5.348], [0.621, 2.424, 12.662], [1.226, 9.441, 14.639], [0.835, 6.503, 13.2], [5.701, 1.542, 8.006], [4.723, 1.718, 10.28], [1.404, 8.058, 9.688], [9.777, 0.232, 5.617], [2.628, 4.983, 14.546], [1.121, 2.605, 8.395], [9.705, 6.514, 13.384], [4.651, 5.591, 5.078], [5.046, 5.304, 8.232], [5.757, 1.38, 6.393], [9.495, 10.049, 9.643], [10.267, 6.33, 7.433], [7.263, 2.157, 9.959], [6.161, 8.542, 7.735], [0.676, 4.146, 8.238], [4.626, 6.802, 11.932], [8.3, 8.687, 6.066], [2.06, 7.514, 8.219], [2.782, 2.344, 6.002], [2.508, 0.681, 11.667], [6.246, 7.569, 5.292], [6.214, 5.723, 7.2], [0.196, 7.052, 10.106], [0.546, 9.458, 9.93], [9.139, 6.577, 10.353], [2.756, 3.814, 5.314], [6.211, 10.37, 5.919], [4.913, 2.289, 15.007], [10.495, 1.789, 7.553], [9.468, 9.701, 8.072], [2.093, 6.323, 5.909], [4.251, 1.66, 5.78], [5.522, 8.572, 10.219], [1.202, 2.235, 9.942], [7.837, 7.182, 9.536], [6.706, 8.83, 6.238], [8.045, 3.649, 5.934], [4.349, 7.468, 10.486], [7.415, 0.996, 12.424], [3.29, 5.213, 5.897], [3.17, 7.501, 14.005], [3.021, 3.006, 11.767], [4.59, 6.389, 9.32], [3.903, 1.624, 11.628], [5.55, 3.987, 9.051], [9.208, 7.71, 14.373], [9.326, 5.044, 13.909], [1.117, 7.121, 6.947], [8.209, 1.773, 11.225], [1.428, 1.684, 5.353], [7.371, 4.934, 5.106], [9.78, 4.975, 8.2], [1.623, 2.123, 11.488], [6.162, 5.963, 5.595], [6.855, 2.518, 5.958], [9.676, 9.382, 6.501], [8.59, 4.231, 7.374], [10.389, 1.69, 5.921], [6.862, 8.49, 9.29], [3.717, 4.89, 7.427], [0.492, 8.458, 6.256], [4.737, 7.288, 13.477], [9.202, 5.107, 9.696], [5.826, 2.419, 9.333], [1.947, 6.45, 14.415], [3.588, 9.169, 23.922], [3.371, 4.495, 18.694], [9.273, 2.565, 14.674], [3.896, 2.83, 19.743], [1.839, 2.768, 23.492], [1.839, 8.017, 23.489], [0.162, 4.644, 18.309], [7.09, 6.728, 23.858], [1.883, 5.838, 18.273], [3.588, 5.353, 22.391], [5.339, 8.016, 23.49], [6.994, 8.798, 16.261], [7.909, 9.589, 9.911], [2.327, 1.564, 15.054], [7.086, 5.613, 20.253], [0.092, 0.103, 22.391], [1.778, 8.605, 18.08], [5.155, 0.688, 17.985], [0.086, 3.919, 23.915], [5.338, 9.483, 22.102], [1.952, 1.604, 19.778], [5.364, 1.488, 19.813], [5.303, 7.023, 19.742], [3.732, 1.538, 16.517], [8.282, 1.585, 16.064], [8.181, 0.749, 17.952], [0.09, 6.729, 23.858], [3.59, 1.479, 23.864], [1.839, 4.232, 22.1], [7.157, 9.382, 18.218], [3.534, 9.535, 18.331], [8.841, 9.487, 22.098], [1.841, 1.506, 21.91], [8.842, 6.758, 21.904], [8.839, 2.766, 23.485], [0.09, 9.17, 23.916], [8.714, 1.539, 19.742], [7.086, 3.917, 23.911], [5.336, 1.504, 21.904], [7.09, 1.477, 23.855], [9.0, 7.184, 19.78], [1.735, 7.237, 19.8], [5.339, 6.755, 21.906], [9.233, 10.291, 15.632], [5.337, 2.767, 23.485], [8.838, 4.236, 22.097], [8.844, 1.507, 21.902], [0.088, 5.352, 22.39], [1.841, 6.754, 21.906], [7.089, 0.101, 22.389], [0.078, 5.647, 20.222], [3.589, 3.92, 23.918], [0.096, 0.816, 20.123], [7.088, 5.352, 22.39], [3.589, 0.102, 22.395], [1.553, 3.418, 19.152], [2.401, 0.882, 17.979], [0.499, 3.831, 16.514], [3.628, 5.65, 20.32], [3.586, 0.258, 20.212], [1.842, 9.481, 22.098], [8.84, 8.019, 23.486], [3.81, 3.544, 16.952], [3.589, 6.727, 23.862], [0.089, 1.478, 23.862], [5.336, 4.234, 22.095], [3.545, 8.146, 19.937], [7.089, 9.168, 23.915], [7.073, 0.21, 20.205], [3.726, 9.982, 16.119], [6.725, 3.437, 13.705], [5.211, 5.539, 18.252], [0.086, 8.663, 16.377], [8.742, 3.16, 11.805], [7.132, 8.067, 19.817], [8.984, 5.844, 18.147], [5.524, 6.208, 14.371], [1.147, 6.921, 15.741], [3.013, 10.006, 14.094], [4.738, 1.055, 12.854], [6.873, 0.785, 14.985], [7.507, 9.2, 14.423], [7.095, 3.361, 16.585], [6.92, 2.754, 19.781], [8.472, 3.604, 13.439], [5.274, 8.475, 18.226], [8.99, 8.532, 18.106], [5.34, 8.776, 13.622], [8.921, 6.739, 11.943], [6.203, 1.716, 13.607], [1.006, 3.298, 14.628], [7.272, 4.44, 18.453], [5.272, 4.304, 15.3], [0.099, 8.232, 20.228], [9.275, 3.194, 18.773]]}, "structure_after_r2SCAN": {"cell_angstrom": [10.5, 10.5, 29.0], "elements": "O O O O O O O O O Si O O Si Si O Si Si Si O O O O O O O Si O O O O O Si O O O O O O O O O O Si Si Si O Si O O O Si O O O Si Si O O Si Si Si O Si O Si Si O O Si O Si Si O Hf O O Hf Hf Hf O O Hf Hf O O O O Hf O O O O Hf Hf Hf Hf Hf O O O O Hf Hf O O O Hf O Hf O O O Hf Hf O O Hf O O Hf O Hf O O O Hf Hf O O O O O O Hf O O O O O O O O O O Ce O O O O O Ce O O Ce O O Al O O O O Al Ce Ce Ce O O", "tags": "01101110110101000101001000100111001000011100110111111101000100000100111121112212122111121122111111222112222212221121222222121221111122122212111111111111111111111111111", "positions_angstrom": [[2.528, 2.356, 7.621], [2.817, 8.064, 10.529], [9.463, 0.886, 10.538], [9.384, 2.866, 5.348], [0.675, 2.294, 12.668], [1.252, 9.459, 14.641], [0.846, 6.591, 13.146], [5.701, 1.542, 8.006], [4.826, 1.73, 10.307], [1.41, 8.054, 9.686], [9.777, 0.232, 5.617], [2.614, 5.007, 14.47], [1.121, 2.605, 8.395], [9.72, 6.55, 13.356], [4.651, 5.591, 5.078], [5.046, 5.304, 8.232], [5.757, 1.38, 6.393], [9.5, 10.044, 9.64], [10.267, 6.33, 7.433], [7.341, 2.218, 9.906], [6.161, 8.542, 7.735], [0.676, 4.146, 8.238], [4.624, 6.809, 11.933], [8.3, 8.687, 6.066], [2.06, 7.514, 8.219], [2.782, 2.344, 6.002], [2.578, 0.648, 11.595], [6.246, 7.569, 5.292], [6.214, 5.723, 7.2], [0.205, 7.045, 10.104], [0.547, 9.45, 9.933], [9.144, 6.582, 10.34], [2.756, 3.814, 5.314], [6.211, 10.37, 5.919], [4.938, 2.321, 14.95], [10.495, 1.789, 7.553], [9.468, 9.701, 8.072], [2.093, 6.323, 5.909], [4.251, 1.66, 5.78], [5.532, 8.57, 10.224], [1.212, 2.228, 9.94], [7.842, 7.182, 9.521], [6.706, 8.83, 6.238], [8.045, 3.649, 5.934], [4.355, 7.471, 10.48], [7.422, 1.057, 12.387], [3.29, 5.213, 5.897], [3.183, 7.534, 14.013], [3.05, 2.976, 11.753], [4.599, 6.389, 9.322], [3.955, 1.606, 11.609], [5.562, 3.994, 9.047], [9.206, 7.727, 14.357], [9.382, 5.07, 13.884], [1.117, 7.121, 6.947], [8.25, 1.814, 11.194], [1.428, 1.684, 5.353], [7.371, 4.934, 5.106], [9.78, 4.975, 8.2], [1.669, 2.076, 11.467], [6.162, 5.963, 5.595], [6.855, 2.518, 5.958], [9.676, 9.382, 6.501], [8.59, 4.231, 7.374], [10.389, 1.69, 5.921], [6.865, 8.489, 9.283], [3.717, 4.89, 7.427], [0.492, 8.458, 6.256], [4.742, 7.316, 13.469], [9.206, 5.108, 9.696], [5.88, 2.437, 9.314], [1.944, 6.48, 14.373], [3.663, 9.236, 23.884], [3.448, 4.537, 18.658], [9.301, 2.603, 14.654], [3.975, 2.876, 19.687], [1.914, 2.835, 23.454], [1.915, 8.084, 23.451], [0.24, 4.682, 18.258], [7.166, 6.795, 23.82], [1.956, 5.873, 18.219], [3.663, 5.42, 22.353], [5.414, 8.084, 23.452], [7.046, 8.838, 16.231], [7.913, 9.589, 9.909], [2.394, 1.579, 15.041], [7.162, 5.677, 20.207], [0.168, 0.171, 22.353], [1.846, 8.631, 18.018], [5.229, 0.732, 17.944], [0.162, 3.986, 23.877], [5.413, 9.551, 22.064], [2.025, 1.662, 19.743], [5.437, 1.534, 19.784], [5.373, 7.064, 19.705], [3.805, 1.567, 16.508], [8.307, 1.622, 16.036], [8.274, 0.787, 17.914], [0.165, 6.796, 23.82], [3.666, 1.546, 23.826], [1.915, 4.3, 22.062], [7.209, 9.434, 18.193], [3.588, 9.563, 18.311], [8.917, 9.555, 22.06], [1.917, 1.573, 21.872], [8.918, 6.826, 21.866], [8.914, 2.833, 23.446], [0.165, 9.238, 23.878], [8.785, 1.602, 19.703], [7.162, 3.984, 23.873], [5.411, 1.572, 21.866], [7.166, 1.545, 23.817], [9.07, 7.224, 19.741], [1.806, 7.261, 19.76], [5.414, 6.823, 21.868], [9.256, 10.334, 15.567], [5.413, 2.834, 23.447], [8.914, 4.303, 22.059], [8.92, 1.575, 21.864], [0.164, 5.42, 22.352], [1.917, 6.822, 21.868], [7.165, 0.168, 22.351], [0.152, 5.691, 20.177], [3.664, 3.987, 23.879], [0.17, 0.884, 20.08], [7.164, 5.42, 22.351], [3.664, 0.169, 22.357], [1.63, 3.473, 19.122], [2.464, 0.918, 17.947], [0.535, 3.763, 16.503], [3.698, 5.704, 20.274], [3.662, 0.31, 20.173], [1.917, 9.548, 22.06], [8.916, 8.086, 23.448], [3.867, 3.584, 16.9], [3.664, 6.795, 23.823], [0.165, 1.545, 23.823], [5.412, 4.301, 22.057], [3.606, 8.196, 19.906], [7.165, 9.236, 23.877], [7.14, 0.265, 20.158], [3.792, 10.017, 16.08], [6.764, 3.476, 13.67], [5.291, 5.579, 18.215], [0.119, 8.704, 16.364], [8.816, 3.182, 11.791], [7.201, 8.121, 19.776], [9.079, 5.902, 18.094], [5.548, 6.25, 14.363], [1.138, 6.91, 15.704], [3.049, 10.037, 14.08], [4.767, 1.047, 12.854], [6.896, 0.827, 14.959], [7.537, 9.252, 14.372], [7.115, 3.368, 16.545], [6.986, 2.805, 19.724], [8.515, 3.634, 13.415], [5.335, 8.516, 18.197], [9.051, 8.582, 18.057], [5.356, 8.802, 13.593], [8.914, 6.763, 11.93], [6.223, 1.756, 13.585], [1.051, 3.286, 14.59], [7.35, 4.499, 18.414], [5.319, 4.324, 15.264], [0.173, 8.271, 20.153], [9.336, 3.26, 18.751]]}, "run_times": ["melt and quench of 2 cells with the learned potential PET-MAD, 64 runs (167 atoms): 2,063 to 5,557 s each on 4 vCPUs (AMD EPYC, Intel Xeon).", "r²SCAN relaxation, 128 runs (167 atoms): 404 to 10,695 s each on 16 vCPUs (AMD EPYC, Intel Xeon).", "HSE06 single point, 3 runs (167 atoms): 471 to 1,102 s each on 16 vCPUs (AMD EPYC, Intel Xeon)."]}